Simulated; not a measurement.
{"formula": "BaSrAuP", "space_group": "F-43m", "property": "Seebeck coefficient against doping and temperature", "of": {"carriers": "electrons"}, "method": {"name": "Boltzmann equation at a constant relaxation time, on HSE06's bands with spin–orbit coupling, as our own script fitted them to its levels and r²SCAN's", "program": "The DFT code and BoltzTraP2 26.3.1", "known_error": "In our tests on 16 doped crystals with gaps under 1 eV in r²SCAN, it missed 66 measured coefficients by 20 μV/K in the median, and nine in ten by under 70."}, "notes": ["BoltzTraP2 interpolated the bands from 304 k-points that symmetry leaves distinct, and misses further points near the edges by about 1 meV.", "Each mass is that of one parabolic band with as many electrons and the same conductivity or Seebeck coefficient. Those are of the electrons alone, and count the undoped crystal's own among them.", "While one sign of carrier conducts, the coefficient depends on how the relaxation time changes with energy, and not on its length. The second set of values has scattering in proportion to the density of states, which in doped crystals missed measurements by more, nearly always falling short, and sometimes had the wrong sign.", "The highest power factor is sought among the dopings of 10¹⁷ to 10²¹ per cm³ that give the coefficient the carriers' own sign, and leave the Fermi level within 0.5 eV of the gap.", "Doping only moves the Fermi level in the static crystal's bands, which is crude at 10²¹ per cm³. Phonon drag and polarons are left out, and whether the crystal can be so doped or so heated isn't calculated."], "caution": "Some of these results are doubtful; see the notes after them.", "structure": {"cell": {"a": 7.657}, "sites": [["Ba", "4a", 0, 0, 0], ["Sr", "4b", 0.5, 0.5, 0.5], ["Au", "4c", 0.25, 0.25, 0.25], ["P", "4d", 0.75, 0.75, 0.75]], "relaxed_in": "r²SCAN+rVV10", "starting_structure": "a calculated one from the Alexandria database"}, "values": {"net_doping_per_cm3": [1e+18, 1e+19, 1e+20, 1e+21], "seebeck_coefficient_microvolt_per_K": {"300 K": [-476, -281, -112, -33], "600 K": [-568, -372, -186, -63], "900 K": [-470, -427, -238, -90]}, "seebeck_coefficient_with_scattering_by_density_of_states_microvolt_per_K": {"300 K": [-424, -231, -74, 3], "600 K": [-512, -316, -133, 0], "900 K": [-487, -365, -175, -17]}, "conductivity_over_relaxation_time_1e18_per_ohm_m_s": {"300 K": [0.17, 1.7, 16, 120], "600 K": [0.16, 1.5, 15, 110], "900 K": [0.19, 1.4, 13, 98]}, "undoped_seebeck_coefficient_microvolt_per_K": {"600 K": -261, "900 K": -172}, "undoped_seebeck_coefficient_with_scattering_by_density_of_states_microvolt_per_K": {"600 K": -510, "900 K": -364}, "undoped_conductivity_over_relaxation_time_1e18_per_ohm_m_s": {"600 K": 0.0035, "900 K": 0.12}, "undoped_carriers_of_each_sign_per_cm3": {"600 K": 1.5e+16, "900 K": 5.5e+17}, "fermi_level_above_the_conduction_band_bottom_eV": {"300 K": [-0.08, -0.02, 0.08, 0.34], "600 K": [-0.21, -0.09, 0.05, 0.32], "900 K": [-0.36, -0.2, 0.0, 0.29]}, "conductivity_mass_in_electron_masses": {"300 K": [0.17, 0.17, 0.18, 0.24], "600 K": [0.18, 0.18, 0.19, 0.26], "900 K": [0.2, 0.2, 0.21, 0.29]}, "seebeck_mass_in_electron_masses": {"300 K": [0.87, 0.87, 0.89, 1.1], "600 K": [0.9, 0.9, 0.91, 1.1], "900 K": [0.94, 0.94, 0.96, 1.1]}, "highest_power_factor_over_relaxation_time_1e10_W_per_m_K2_s": {"300 K": 20, "600 K": 54, "900 K": 93}, "doping_at_that_power_factor_per_cm3": {"300 K": 7e+19, "600 K": 2e+20, "900 K": 4e+20}, "seebeck_coefficient_at_that_power_factor_microvolt_per_K": {"300 K": -135, "600 K": -138, "900 K": -145}, "gap_of_these_bands_eV": 0.91}, "ground_state": {"method": "r²SCAN+rVV10", "program": "dft", "energy_above_hull_meV_per_atom": 67, "magnetic_order": "none"}, "notes_on_the_results": {"notes": ["The bands are r²SCAN's, corrected by a fit to HSE06's own levels at 56 k-points. Near the edges the fit misses a point that is left out of it by about 2 meV, on average.", "The bands have a gap of 0.91 eV, against a gap of 0.80 eV in r²SCAN with spin–orbit coupling.", "Within 0.3 eV of their bottom, the conduction bands have minima at a point near k = (0.45, 0.01, 0.01) (6 valleys). Here k is in the reciprocal axes of the conventional cell. Valleys with a barrier of under 15 meV between them count as one.", "The undoped crystal's own electrons and holes change the coefficient by 10 μV/K or more up to 10¹⁸ per cm³ at 900 K, and the second set's often at heavier doping and lower temperature too. Those values hang on the gap, and on giving electrons and holes the same relaxation time.", "The undoped values hang on the gap, and the coefficient above all on the assumption that electrons and holes have the same relaxation time. At 600 K they hold only for a perfect crystal, since a real one's defects can outnumber so few carriers. At 300 K the gap is too wide for the sums to give them.", "The remaining notes are on the crystal's structure and ground state.", "At its size, the gap in r²SCAN+rVV10 is typically 20 to 40% too narrow, by our tests, and can be under half the real one."]}, "run_times": {"this_property": ["r²SCAN single point, 2 runs (4 atoms): 5 s (5×5×5 k-mesh) and 7 s (7×7×7 k-mesh) on 4 vCPUs (AMD EPYC).", "r²SCAN single point with band energies, 4 runs (4 atoms, 5×5×5 k-mesh): from 6 s (bands at 31 k-points) to 7 s (bands at 21 k-points) on 4 vCPUs (AMD EPYC), summing to 25 s.", "r²SCAN+SOC single point with band energies, 6 runs (4 atoms, 5×5×5 k-mesh): from 15 s (bands at 8 k-points) to 28 s (bands at 70 k-points) on 4 vCPUs (Intel Xeon), summing to 1.8 min.", "r²SCAN+SOC single point with band energies, 2 runs (4 atoms, 5×5×5 k-mesh): 5 s (bands at 104 k-points) and 16 s (bands at 120 k-points) on 16 vCPUs.", "Gaussian-process model of a hybrid's correction to the bands, 3 runs: 1 s each on 4 vCPUs (AMD EPYC), summing to 3 s.", "HSE06+SOC single point with band energies, 2 runs (4 atoms, 4×4×4 k-mesh, light settings): 20 s (bands at 20 k-points) and 61 s (bands at 28 k-points) on 16 vCPUs.", "BoltzTraP2, band interpolation and Boltzmann transport (4 atoms, 12 bands, 304 irreducible k-points): 10 s on 4 vCPUs (AMD EPYC).", "BoltzTraP2, band interpolation and search for valleys (4 atoms, 12 bands, 304 irreducible k-points): 8 s on 4 vCPUs (AMD EPYC).", "Together these used 38 vCPU-minutes."]}}